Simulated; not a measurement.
{"formula": "RbAg2FeV2O8", "space_group": "P-3", "property": "Bader charges", "method": {"name": "r²SCAN+U (U = 2.5 eV on Fe and 1 eV on V), with Bader's analysis of the density", "program": "our DFT code", "known_error": "In our tests on over 100 crystals, our DFT code's and VASP's mean charges of an element differed by 0.01 e in the median, and by about 0.3 e at most, in perchlorates, where our DFT code's match a calculation with all the electrons."}, "notes": ["Sites are numbered by element in the order of the structure's list, and are given only where an element's atoms differ by 0.05 e or more.", "A Bader charge is not an oxidation state: in a salt it's usually smaller, and in an alloy it also counts how the atoms share the space.", "Our own script averages the atoms' charges, and gives any maximum of the density on a bond between two like atoms of a non-metal or metalloid to those atoms.", "The remaining notes are on the crystal's structure and ground state.", "In our tests on oxides, the gap in r²SCAN with a U missed measured ones by 0.5 eV on average, and was about as often too wide as too narrow.", "r²SCAN+U can choose the wrong magnetic order, or give one to a crystal that really has none."], "structure": {"cell": {"a": 5.465, "c": 7.428}, "sites": [["Rb", "1a", 0, 0, 0], ["Ag", "2d", "1/3", "2/3", 0.2673], ["Fe", "1b", 0, 0, 0.5], ["V", "2d", "1/3", "2/3", 0.7304], ["O", "2d", "1/3", "2/3", 0.9534], ["O", "6g", 0.0787, 0.332, 0.6572]], "relaxed_in": "r²SCAN+U (U = 2.5 eV on Fe and 1 eV on V)", "starting_structure": "a calculated one from the Materials Project"}, "values": {"mean_charges_e": {"Rb": 0.87, "Ag": 0.69, "Fe": 2.02, "V": 2.25, "O": -1.1}, "charges_of_unlike_sites_e": {"O1": -1.0, "O2": -1.13}, "mean_basin_volumes_Å3": {"Rb": 23.0, "Ag": 18.8, "Fe": 7.5, "V": 7.3, "O": 13.7}}, "ground_state": {"method": "r²SCAN+U", "program": "our DFT code", "energy_above_hull_meV_per_atom": 0, "magnetic_order": "antiferromagnetic"}, "run_times": {"this_property": ["Our DFT code, r²SCAN+U single point with Bader charges (28 atoms, 96 k-points, spin-polarised): 47 s on 16 vCPUs (AMD EPYC)."]}}